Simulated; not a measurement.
{"material": "amorphous SiO₂/largely crystalline HfO₂ with an oxide layer of 50% Lu and 50% Nd", "family": "dipole layers between amorphous silica and largely crystalline hafnia", "design": {"dopant": "Lu", "codopant": "Nd", "share": 50}, "added_cations_1e14_per_cm2": {"Lu": 3.63, "Nd": 3.63}, "method": "Learned potentials made this structure. NEP89 quenched the two films, and PET-MAD relaxed them, and then, with every mass set to 25 u, melted the middle of the stack at 5000 K, held it at 3200 K for 4.5 ps, cooled it to 1400 K in 9 ps and then to 100 K, and relaxed it. r²SCAN in our DFT code at 500 eV (PAW, Γ point, dipole correction) then relaxed it for up to 12 steps, towards 0.12 eV/Å. Atoms tagged 0 stayed where the potentials put them, and those tagged 2 moved as one body. The undoped stacks' and crystalline oxides' values were calculated beforehand in our DFT code, with the same PAW files. A threshold shift is the vacuum step of a blank, which is the same stack with a layer of HfO₂, less this stack's. The learned potential is poor for open 4f shells, so it melted La in place of Nd, and only the DFT relaxation tells the two apart. There Nd is trivalent, with its 4f electrons held in the core, so their levels are left out of the gap.", "check_against_measurements": "This method missed its check: for six elements, differences between mean shifts were 0.32 V off, where 0.25 was allowed and predicting no change gives 0.44. That supports a large change's direction, and not its size. The other quantities are unchecked. No measured shift was compared for Lu. No measured shift was compared for Nd.", "limits": "There is no silicon channel, gate metal or fixed charge, and the layer was put at the interface by hand. The potentials have no explicit long-range electrostatics. PET-MAD's energies favour large dipoles more than r²SCAN's do, so it probably exaggerates differences between layers. The slab's free faces can set its gap. The melt's height is fixed by an assumed volume for each oxide, which the added thickness mostly repeats.", "note": "This is one small glass. Its step scatters from glass to glass by 0.6 to 1.2 V, depending on the layer, so only the mean of many is a prediction. A state's shares are as our DFT code divides it among the atoms, and another division would give other shares.", "caution": "Some of these results are doubtful; see the notes after them.", "zero_of_the_shifts": "The blank only adds HfO₂ to HfO₂, which should shift nothing, yet its vacuum step lies 0.26 ± 0.05 V from that of the stack with no layer, for an unknown cause. So the zero of these shifts is unsure by about that much, and those from the blank were mostly more negative than the measured ones.", "threshold_shift_of_all_cells_V": {"mean": -0.295, "standard_error": 0.064, "cells": 128, "mean_from_the_stack_with_no_layer": -0.03}, "r2SCAN": {"vacuum_step_hafnia_less_silica_eV": -0.387, "slab_gap_eV": 3.882, "highest_filled_state_shares": {"Si": 0.0, "O": 0.96, "Hf": 0.04, "Lu": 0.0, "Nd": 0.0}, "lowest_empty_state_shares": {"Si": 0.04, "O": 0.55, "Hf": 0.3, "Lu": 0.06, "Nd": 0.05}, "threshold_shift_V": -1.213, "largest_force_left_eV_per_angstrom": 0.069, "dopants": {"Lu": {"effective_coordination_number": 5.46, "oxygen_bond_angstrom": 2.239, "share_of_its_oxygens_on_Si": 0.32, "share_of_its_oxygens_on_Hf": 0.58}, "Nd": {"effective_coordination_number": 4.37, "oxygen_bond_angstrom": 2.367, "share_of_its_oxygens_on_Si": 0.35, "share_of_its_oxygens_on_Hf": 0.65}}, "Si_O_Si_bridges": 41, "oxygens_on_one_Si": 14, "O_O_bonds": 0}, "structure_from_the_learned_potentials": {"cell_angstrom": [10.5, 10.5, 29.0], "elements": "Si Si Si Si O Si O O O O O O O O Si O Si O O O O Si Si O Si O Si Si O Si O Si O O Si O O Si Si O Si O O O Si O Si O O O O O O O O Si O O O Si O O O O O O Si O O O Si O O O O Hf Hf Hf O O Hf O Hf O Hf O O Hf O O Hf Hf O O Hf Hf O O Hf Hf O O O O Hf O O Hf O Hf O O Hf O O O O O O O Hf O O O O Hf Hf O O O O O Hf Hf O O O O O O O O Hf Hf O O O Lu Nd O Nd O Lu Nd Lu O O O O O O Lu O Nd", "tags": "10110101010010101001100110010000001010010001110011011111001011010101111012222222211112211112212111111122111221212121221211121121221112221212222211111111111111111111", "positions_angstrom": [[0.948, 1.459, 18.277], [0.029, 0.477, 6.113], [4.457, 1.147, 10.778], [1.548, 1.03, 9.801], [0.359, 4.674, 5.474], [8.165, 3.22, 11.338], [9.82, 3.483, 7.496], [7.478, 4.522, 11.986], [0.684, 6.24, 7.683], [0.77, 1.733, 16.676], [0.181, 1.954, 5.461], [3.672, 9.9, 7.765], [10.407, 7.466, 9.991], [10.15, 7.222, 5.485], [4.396, 3.89, 9.41], [7.643, 7.976, 5.563], [10.341, 6.129, 9.052], [6.54, 6.491, 7.361], [8.519, 3.264, 5.193], [4.903, 2.635, 10.316], [1.812, 7.603, 12.042], [5.299, 6.483, 8.373], [2.772, 0.63, 7.164], [0.585, 5.449, 20.049], [5.441, 9.884, 12.972], [7.267, 3.893, 7.415], [9.726, 9.904, 8.634], [0.254, 3.471, 13.166], [4.418, 3.445, 7.864], [9.18, 8.419, 5.989], [9.658, 9.838, 5.314], [4.358, 3.107, 6.294], [4.987, 6.878, 5.282], [2.139, 1.494, 8.392], [1.452, 3.89, 10.598], [1.559, 10.446, 6.321], [1.952, 0.199, 18.515], [0.732, 6.16, 6.053], [6.57, 6.749, 5.772], [5.344, 8.008, 8.937], [3.713, 6.039, 5.945], [9.44, 8.628, 7.608], [3.912, 6.239, 7.549], [7.39, 1.89, 11.808], [4.34, 9.27, 9.149], [4.42, 6.595, 11.94], [8.556, 4.02, 8.37], [9.779, 0.637, 7.558], [4.868, 0.799, 12.318], [9.587, 3.018, 12.143], [2.232, 6.563, 5.552], [8.63, 10.045, 9.778], [5.325, 5.271, 9.485], [10.05, 9.751, 16.642], [8.362, 3.223, 9.738], [0.229, 7.911, 11.562], [7.074, 5.351, 5.122], [8.817, 5.601, 8.693], [2.84, 0.881, 10.795], [9.993, 3.36, 5.884], [0.436, 4.946, 9.97], [0.962, 2.277, 13.96], [3.708, 4.437, 5.597], [0.687, 10.192, 9.483], [3.584, 1.677, 6.205], [0.856, 2.39, 10.345], [7.146, 3.866, 5.79], [2.902, 4.184, 9.955], [3.371, 8.632, 10.311], [5.126, 0.032, 9.806], [3.439, 7.843, 11.749], [5.812, 2.971, 5.56], [10.065, 8.43, 18.948], [0.658, 6.648, 23.825], [7.661, 6.648, 23.818], [4.161, 0.029, 22.347], [5.91, 2.694, 23.448], [7.66, 0.031, 22.349], [5.91, 4.164, 22.055], [9.413, 6.693, 21.862], [9.41, 2.693, 23.454], [0.527, 8.141, 14.936], [6.08, 0.106, 16.538], [4.629, 7.02, 15.78], [0.186, 0.599, 15.098], [5.912, 6.692, 21.862], [9.411, 4.164, 22.064], [0.195, 7.783, 16.968], [9.921, 6.807, 12.479], [5.382, 10.469, 18.405], [5.977, 9.282, 19.903], [7.661, 5.279, 22.345], [7.656, 3.841, 23.875], [3.727, 4.294, 15.592], [0.661, 5.281, 22.35], [5.331, 3.898, 16.961], [4.114, 9.958, 20.339], [7.69, 1.066, 17.452], [0.731, 6.355, 14.091], [2.282, 4.443, 19.695], [6.571, 4.575, 15.534], [5.457, 2.074, 15.961], [2.407, 1.444, 21.865], [2.409, 9.417, 22.064], [8.804, 10.04, 18.217], [4.053, 9.889, 16.48], [10.208, 4.616, 14.142], [0.658, 0.031, 22.351], [5.912, 1.441, 21.865], [5.847, 6.125, 19.634], [2.407, 6.695, 21.867], [9.97, 1.093, 18.909], [4.16, 5.28, 22.346], [7.72, 5.194, 20.152], [4.162, 6.646, 23.821], [4.798, 7.815, 19.058], [9.409, 9.416, 22.059], [4.161, 3.839, 23.873], [4.166, 5.164, 20.299], [5.911, 9.413, 22.058], [3.466, 9.481, 18.38], [7.658, 10.473, 20.089], [7.377, 7.707, 19.708], [0.66, 1.399, 23.826], [7.282, 8.97, 16.944], [9.173, 6.677, 19.571], [2.41, 2.693, 23.451], [8.99, 0.821, 14.056], [7.659, 9.09, 23.875], [0.657, 9.091, 23.876], [9.105, 6.563, 17.532], [4.999, 3.432, 13.414], [2.942, 6.007, 16.442], [2.409, 7.944, 23.452], [4.161, 9.088, 23.875], [0.66, 3.841, 23.878], [2.033, 0.034, 14.568], [7.66, 1.398, 23.824], [1.553, 2.753, 19.074], [4.16, 1.397, 23.82], [2.41, 4.166, 22.062], [9.41, 1.444, 21.868], [5.911, 7.942, 23.448], [9.409, 7.942, 23.448], [0.943, 5.968, 16.183], [6.71, 6.744, 13.959], [10.231, 9.341, 12.003], [2.999, 8.761, 15.028], [7.416, 6.814, 11.963], [4.053, 8.914, 12.94], [3.428, 2.135, 14.411], [1.474, 4.137, 12.222], [6.839, 6.895, 16.166], [7.706, 2.408, 19.627], [8.496, 0.032, 11.867], [6.046, 5.708, 17.75], [3.223, 4.843, 18.008], [2.709, 6.44, 14.289], [2.288, 7.975, 17.249], [6.72, 9.278, 12.202], [5.77, 10.298, 14.477], [4.801, 5.534, 13.917], [5.967, 3.169, 18.677], [7.096, 2.743, 14.14]]}, "structure_after_r2SCAN": {"cell_angstrom": [10.5, 10.5, 29.0], "elements": "Si Si Si Si O Si O O O O O O O O Si O Si O O O O Si Si O Si O Si Si O Si O Si O O Si O O Si Si O Si O O O Si O Si O O O O O O O O Si O O O Si O O O O O O Si O O O Si O O O O Hf Hf Hf O O Hf O Hf O Hf O O Hf O O Hf Hf O O Hf Hf O O Hf Hf O O O O Hf O O Hf O Hf O O Hf O O O O O O O Hf O O O O Hf Hf O O O O O Hf Hf O O O O O O O O Hf Hf O O O Lu Nd O Nd O Lu Nd Lu O O O O O O Lu O Nd", "tags": "10110101010010101001100110010000001010010001110011011111001011010101111012222222211112211112212111111122111221212121221211121121221112221212222211111111111111111111", "positions_angstrom": [[0.159, 1.084, 18.078], [0.029, 0.477, 6.113], [4.356, 1.135, 10.855], [1.476, 1.058, 9.781], [0.359, 4.674, 5.474], [7.885, 3.026, 11.244], [9.82, 3.483, 7.496], [7.171, 4.259, 11.992], [0.684, 6.24, 7.683], [-0.051, 1.344, 16.488], [0.181, 1.954, 5.461], [3.672, 9.9, 7.765], [10.305, 7.56, 9.875], [10.15, 7.222, 5.485], [4.34, 3.869, 9.418], [7.643, 7.976, 5.563], [10.318, 6.165, 9.043], [6.54, 6.491, 7.361], [8.519, 3.264, 5.193], [4.824, 2.575, 10.278], [1.5, 7.583, 11.927], [5.299, 6.483, 8.373], [2.772, 0.63, 7.164], [-0.274, 5.05, 19.755], [5.165, 9.604, 12.919], [7.267, 3.893, 7.415], [9.726, 9.904, 8.634], [-0.156, 3.252, 13.01], [4.418, 3.445, 7.864], [9.18, 8.419, 5.989], [9.658, 9.838, 5.314], [4.358, 3.107, 6.294], [4.987, 6.878, 5.282], [2.139, 1.494, 8.392], [1.36, 3.861, 10.577], [1.559, 10.446, 6.321], [1.161, -0.189, 18.249], [0.732, 6.16, 6.053], [6.57, 6.749, 5.772], [5.309, 7.995, 8.973], [3.713, 6.039, 5.945], [9.44, 8.628, 7.608], [3.912, 6.239, 7.549], [7.037, 1.7, 11.563], [4.248, 9.222, 9.152], [4.042, 6.459, 11.809], [8.556, 4.02, 8.37], [9.779, 0.637, 7.558], [4.734, 0.66, 12.406], [9.322, 2.665, 11.922], [2.232, 6.563, 5.552], [8.556, 10.03, 9.696], [5.298, 5.256, 9.492], [9.242, 9.391, 16.415], [8.208, 3.214, 9.684], [-0.06, 7.983, 11.461], [7.074, 5.351, 5.122], [8.817, 5.601, 8.693], [2.708, 0.965, 10.884], [9.993, 3.36, 5.884], [0.437, 5.06, 10.049], [0.39, 2.089, 13.943], [3.708, 4.437, 5.597], [0.666, 10.191, 9.478], [3.584, 1.677, 6.205], [0.717, 2.428, 10.161], [7.146, 3.866, 5.79], [2.838, 4.146, 9.975], [3.155, 8.534, 10.16], [4.96, -0.039, 9.914], [3.117, 7.74, 11.591], [5.812, 2.971, 5.56], [9.288, 8.029, 18.738], [-0.184, 6.174, 23.555], [6.82, 6.174, 23.548], [3.319, -0.445, 22.077], [5.068, 2.22, 23.178], [6.819, -0.443, 22.079], [5.068, 3.69, 21.785], [8.571, 6.219, 21.592], [8.568, 2.219, 23.184], [0.077, 8.064, 14.748], [5.329, -0.17, 16.424], [3.968, 6.672, 15.632], [-0.383, 0.209, 14.886], [5.07, 6.218, 21.592], [8.569, 3.691, 21.794], [-0.513, 7.519, 16.794], [9.457, 6.906, 12.251], [4.562, 10.181, 18.271], [5.193, 8.839, 19.618], [6.819, 4.805, 22.075], [6.815, 3.367, 23.605], [3.005, 3.981, 15.341], [-0.181, 4.807, 22.08], [4.584, 3.522, 16.659], [3.288, 9.417, 20.094], [6.926, 0.761, 17.338], [0.157, 6.23, 13.879], [1.464, 4.084, 19.433], [5.856, 4.207, 15.245], [4.694, 1.702, 15.571], [1.565, 0.971, 21.595], [1.568, 8.943, 21.794], [8.055, 9.68, 18.06], [3.391, 9.496, 16.273], [9.675, 4.496, 13.745], [-0.183, -0.443, 22.081], [5.07, 0.968, 21.595], [5.037, 5.695, 19.399], [1.565, 6.222, 21.597], [9.212, 0.714, 18.752], [3.319, 4.806, 22.076], [6.909, 4.709, 19.87], [3.32, 6.172, 23.551], [4.057, 7.382, 18.734], [8.568, 8.942, 21.789], [3.319, 3.365, 23.603], [3.355, 4.732, 20.028], [5.069, 8.94, 21.788], [2.692, 9.116, 18.157], [6.864, 10.035, 19.862], [6.582, 7.232, 19.529], [-0.182, 0.925, 23.556], [6.467, 8.66, 17.013], [8.367, 6.233, 19.325], [1.568, 2.219, 23.181], [8.463, 0.567, 13.863], [6.817, 8.616, 23.605], [-0.185, 8.617, 23.606], [8.309, 6.268, 17.232], [4.343, 3.27, 13.037], [2.236, 5.744, 16.234], [1.567, 7.47, 23.182], [3.319, 8.614, 23.605], [-0.181, 3.368, 23.608], [1.561, -0.126, 14.351], [6.819, 0.925, 23.554], [0.807, 2.371, 18.833], [3.318, 0.923, 23.55], [1.569, 3.692, 21.792], [8.568, 0.97, 21.598], [5.069, 7.468, 23.178], [8.568, 7.469, 23.178], [0.208, 5.766, 15.885], [6.174, 6.499, 13.909], [10.071, 9.43, 11.959], [2.385, 8.52, 14.731], [6.955, 6.548, 11.955], [3.7, 8.792, 12.785], [2.735, 1.971, 14.065], [1.236, 3.846, 12.221], [6.188, 6.586, 16.11], [6.733, 1.936, 19.422], [8.166, -0.129, 11.772], [5.323, 5.244, 17.524], [2.36, 4.532, 17.748], [2.102, 6.191, 14.075], [1.556, 7.606, 17.129], [6.392, 9.006, 12.055], [5.514, 9.791, 14.445], [4.219, 5.296, 13.772], [5.02, 2.687, 18.359], [6.303, 2.444, 13.818]]}, "notes_on_the_results": {"known_limit": "Where our DFT code holds a lanthanide's 4f shell in the core, it uses pslibrary's PAW files with an added f projector. That projector was set by agreement with VASP, so a repeat in VASP isn't wholly independent. "}, "run_times": ["melt and quench of 2 cells with the learned potential PET-MAD, 64 runs (164 atoms): 2,451 to 6,297 s each on 4 vCPUs (AMD EPYC, Intel Xeon).", "r²SCAN relaxation in our DFT code, 128 runs (164 atoms): 128 to 1,250 s each on 16 vCPUs (AMD EPYC, Intel Xeon).", "HSE06 single point in our DFT code, 4 runs (164 atoms): 422 to 1,020 s each on 16 vCPUs (AMD EPYC, Intel Xeon)."]}